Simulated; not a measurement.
{"formula": "V6CS2", "space_group": "C2/m", "property": "vacancy", "of": {"defect": "C vacancy", "charge": 0}, "method": {"name": "r²SCAN supercell, relaxed in a fixed cell", "program": "dft", "known_error": "In 25 pure metals the vacancy's energy was 0.3 eV from the measured one on average and up to 1.1 eV off; no alloy or metallic compound was checked, and of magnetic compounds only two oxides, whose O vacancies were 0.3 and 0.9 eV too high."}, "notes": ["It is in a supercell of 72 atoms that repeats every 9.3 Å.", "In the compound the chemical potential of C is at most its element's, and wherever it is lower, the vacancy costs less by as much."], "structure": {"cell": {"a": 9.848, "b": 3.068, "c": 7.038, "beta": 90.71}, "sites": [["V", "4i", 0.0439, 0, 0.7144], ["V", "4i", 0.3521, 0, 0.5671], ["V", "4i", 0.3732, 0, 0.9472], ["C", "2a", 0, 0, 0], ["S", "4i", 0.2667, 0, 0.2433]], "relaxed_in": "r²SCAN", "starting_structure": "a calculated one from the Alexandria database"}, "values": {"formation_energy_with_its_atom_put_in_its_element_eV": 2.0, "the_same_with_no_atom_moved_eV": 2.2, "element_as": "graphite (space group P6_3/mmc)", "change_of_net_moment_muB": 0.0}, "ground_state": {"method": "r²SCAN", "program": "dft", "energy_above_hull_meV_per_atom": 94, "magnetic_order": "none"}, "notes_on_the_results": {"notes": ["Relaxing moves the nearest atoms: 6 V by 0.05 Å inwards.", "A learned potential (PET-OMat) gave DFT its first guess, and found no other low minimum by pushing the atoms around this vacancy."]}, "run_times": {"this_property": ["The learned potential PET-OMat, relaxations of a supercell with a vacancy (71 atoms, 1 defect position): 31 s on 16 vCPUs (AMD EPYC).", "r²SCAN relaxation in a fixed cell, 2 runs (24 k-points): 36 s (72 atoms, 5 steps) and 40 s (71 atoms, 6 steps) on 16 vCPUs (AMD EPYC).", "r²SCAN single point, 5 runs: from 23 s (71 atoms, 24 k-points) to 1.8 min (71 atoms, 24 k-points, spin-polarised) on 16 vCPUs, summing to 5.9 min.", "r²SCAN single point (9 atoms, 192 k-points): 27 s on 4 vCPUs (AMD EPYC).", "Together these used 2.1 vCPU-hours.", "Its runs, timed or not, include those on the perfect crystal, but not any shared ones behind its element's energy."]}}